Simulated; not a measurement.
{"material": "amorphous In₆₁Mg₂₄Ga₈W₇ oxide", "family": "amorphous oxide semiconductors", "design": {"base": "In", "second": "Ga", "second_percent": 8, "third": "Mg", "third_percent": 24, "fourth": "W", "fourth_percent": 7}, "nominal_atomic_percent": {"Ga": 3.22, "In": 24.55, "Mg": 9.66, "O": 59.76, "W": 2.82}, "method": "One cell of this glass, which learned potentials quenched from the melt and DFT then relaxed. One cell's values scatter about the glass's. Springs kept the hot anions from pairing. So fast a quench leaves more disorder than a real glass has, and the composition may really crystallise or unmix. VASP then calculated the cells in r²SCAN+rVV10 at one k-point, without spin. A cell counts as relaxed if no force is over 0.15 eV/Å. A learned potential proposes how the ions follow a strain or a field, and directions in which it slides are pinned. That can leave one cell's modulus a fifth too high. The moduli are Voigt's averages, an upper bound. Neighbours are counted within 1.32 times the cation's usual distance to its three nearest anions, and their means are over the cations. The mean bond length averages each kind of bond's median. The formation energy is from the elements' crystals and molecules, whose runs had their own cutoff and k-meshes, with no correction. The electrons' responses are plain r²SCAN's. The spectrum is of independent electrons on a finer mesh, with the empty bands raised by HSE06's shift. Tauc's line is fitted where α is 30,000 to 200,000 per cm, and no gap is given where it ends well below the cells' lowest transitions. The index is at 633 nm, from ε∞ in a finite field, with that spectrum's dispersion.", "check_against_measurements": {"summary": "Against measurements on dense films and bulk glasses of oxides and oxynitrides, this method's mean error, and its root-mean-square error in a change, were: density 1% low and 5% (45 cases); Young's modulus 18% low and 21% (29 cases); index 1% high and 3% (34 cases); dielectric constant κ 3% low and 37% (76 cases); Tauc gap 13% low and 23% (31 cases, and 1 with no value). Over amorphous materials of all sorts, they were 1% high and 2% for 50 bond lengths, and 1% high and 13% for 53 coordination numbers. No formation energy or thermal conductivity was compared.", "properties": {"density": {"bar": "met", "least_change_taken_as_resolved": "12%"}, "Young's modulus": {"bar": "missed, with an error in a change of 21% (23% among films), against a bar of 11% and 64% for predicting no change", "least_change_taken_as_resolved": "26%"}, "refractive index": {"bar": "missed, with an error in a change of 4.1% among films, against a bar of 3.5% and 19% for predicting no change", "least_change_taken_as_resolved": "7%"}, "dielectric constant κ": {"bar": "missed, with an error in a change of 37% (45% among films), against a bar of 15% and 90% for predicting no change", "least_change_taken_as_resolved": "57%"}, "mean bond length": {"bar": "missed, with an error in a change of 2.7% among films, against a bar of 2% and 22% for predicting no change", "least_change_taken_as_resolved": "4%"}, "mean coordination number": {"bar": "missed, with an error in a change of 13% (15% among films), against a bar of 10% and 69% for predicting no change", "least_change_taken_as_resolved": "17%"}}}, "atoms_in_the_cell": {"Ga": 3, "In": 25, "Mg": 10, "O": 61, "W": 3}, "density_g_per_cm3": 6.334, "youngs_modulus_gpa": 112.503, "mean_coordination": 5.537, "mean_bond_length_angstrom": 2.105, "formation_energy_ev_per_atom": -2.083, "static_dielectric_constant": 18.248, "refractive_index": 2.062, "tauc_gap_ev": 3.031, "bulk_modulus_gpa": 101.978, "shear_modulus_gpa": 42.74, "electronic_dielectric_constant": 4.04, "hse06_gap_between_levels_at_gamma_ev": 2.851, "failures": [], "structure_from_the_learned_potential": {"cubic_cell_side_angstrom": 10.859, "positions_angstrom": {"Ga": [[8.623, 3.64, 0.854], [6.328, 10.443, 4.927], [9.492, 6.151, 2.139]], "In": [[1.005, 5.386, 7.792], [6.865, 0.738, 1.628], [2.119, 8.842, 9.657], [3.443, 6.143, 10.346], [0.796, 3.011, 3.165], [4.042, 6.685, 7.043], [3.631, 1.127, 3.893], [8.152, 8.786, 1.338], [7.712, 7.569, 6.765], [2.53, 0.545, 1.057], [6.155, 3.772, 3.667], [6.05, 2.362, 6.654], [0.852, 3.994, 0.006], [0.948, 8.043, 2.019], [6.415, 6.972, 3.918], [10.342, 0.887, 0.828], [6.791, 4.944, 8.843], [4.919, 0.661, 9.699], [4.527, 3.327, 0.574], [9.529, 6.998, 9.673], [0.248, 10.761, 8.659], [3.584, 5.672, 2.773], [8.672, 2.065, 4.217], [9.194, 4.818, 6.087], [3.578, 8.728, 4.085]], "Mg": [[3.558, 4.082, 5.454], [1.274, 5.989, 4.707], [9.166, 2.641, 8.641], [0.475, 8.426, 6.921], [4.562, 8.956, 1.282], [8.527, 10.472, 7.048], [6.428, 6.079, 0.695], [3.65, 10.054, 6.943], [9.699, 7.807, 4.773], [0.401, 2.299, 6.237]], "O": [[6.595, 8.63, 5.167], [7.702, 6.712, 2.23], [3.436, 8.296, 6.03], [2.325, 2.816, 6.324], [7.612, 7.622, 10.363], [6.986, 0.831, 3.726], [2.741, 4.783, 0.902], [8.61, 10.726, 0.799], [0.794, 10.16, 2.314], [3.477, 10.146, 2.588], [7.331, 3.121, 8.127], [0.935, 10.675, 10.607], [2.247, 4.383, 3.811], [6.34, 10.071, 10.278], [8.198, 6.404, 5.052], [2.523, 5.531, 6.276], [9.724, 2.66, 10.569], [3.435, 2.147, 9.977], [10.112, 1.349, 2.883], [1.534, 1.187, 4.169], [5.164, 4.94, 10.175], [0.176, 5.574, 9.735], [7.893, 4.976, 10.734], [4.458, 3.661, 7.436], [7.52, 3.485, 5.285], [6.962, 0.517, 6.385], [3.643, 10.145, 10.663], [4.82, 2.627, 4.814], [4.46, 10.543, 5.126], [4.693, 9.11, 8.378], [5.388, 4.746, 1.987], [9.409, 8.841, 6.394], [5.136, 7.563, 10.689], [10.622, 6.754, 3.424], [6.061, 1.89, 0.104], [10.39, 3.712, 7.428], [1.175, 2.28, 1.192], [1.381, 1.636, 8.162], [9.963, 7.594, 0.959], [1.845, 9.761, 7.753], [9.392, 0.78, 8.257], [0.908, 9.376, 5.014], [7.45, 9.075, 8.163], [2.415, 7.769, 0.576], [4.776, 7.495, 2.721], [7.703, 2.921, 2.299], [10.039, 0.753, 5.422], [6.357, 9.571, 2.014], [4.239, 1.065, 7.751], [10.318, 3.492, 4.728], [5.925, 6.755, 7.945], [3.894, 1.913, 2.004], [10.149, 4.487, 1.691], [0.028, 6.501, 6.218], [5.053, 5.455, 4.651], [8.527, 5.98, 7.956], [2.252, 7.211, 3.457], [10.838, 8.461, 8.928], [9.468, 9.499, 3.589], [2.639, 6.946, 8.651], [2.237, 4.084, 8.999]], "W": [[0.012, 10.576, 4.032], [2.954, 2.606, 8.081], [6.124, 8.583, 9.341]]}}, "structure_relaxed_by_dft": {"cubic_cell_side_angstrom": 10.834, "positions_angstrom": {"Ga": [[8.609, 3.617, 0.857], [6.295, 10.428, 4.905], [9.47, 6.115, 2.131]], "In": [[0.993, 5.398, 7.788], [6.818, 0.737, 1.614], [2.177, 8.834, 9.602], [3.43, 6.118, 10.304], [0.752, 3.018, 3.149], [4.055, 6.603, 6.982], [3.601, 1.134, 3.882], [8.152, 8.772, 1.398], [7.7, 7.565, 6.76], [2.548, 0.561, 1.026], [6.129, 3.77, 3.673], [6.022, 2.374, 6.643], [0.86, 3.958, 10.83], [0.952, 8.027, 1.993], [6.381, 6.967, 3.923], [10.331, 0.856, 0.822], [6.795, 4.95, 8.835], [4.951, 0.67, 9.663], [4.542, 3.326, 0.578], [9.521, 6.997, 9.664], [0.235, 10.711, 8.625], [3.556, 5.667, 2.756], [8.63, 2.053, 4.219], [9.156, 4.804, 6.09], [3.524, 8.714, 4.084]], "Mg": [[3.515, 4.055, 5.43], [1.247, 5.957, 4.687], [9.142, 2.641, 8.634], [0.488, 8.406, 6.884], [4.547, 8.932, 1.287], [8.509, 10.46, 7.004], [6.418, 6.073, 0.708], [3.658, 10.026, 6.922], [9.664, 7.77, 4.757], [0.381, 2.285, 6.251]], "O": [[6.594, 8.622, 5.167], [7.682, 6.7, 2.239], [3.472, 8.259, 6.027], [2.323, 2.756, 6.306], [7.601, 7.624, 10.344], [6.947, 0.845, 3.705], [2.738, 4.76, 0.898], [8.579, 10.702, 0.804], [0.763, 10.143, 2.279], [3.437, 10.116, 2.57], [7.315, 3.128, 8.106], [0.954, 10.639, 10.559], [2.236, 4.356, 3.795], [6.335, 10.054, 10.278], [8.159, 6.382, 5.045], [2.483, 5.496, 6.251], [9.72, 2.64, 10.545], [3.431, 2.128, 9.972], [10.066, 1.34, 2.872], [1.504, 1.173, 4.135], [5.166, 4.934, 10.159], [0.183, 5.565, 9.739], [7.901, 4.985, 10.725], [4.435, 3.681, 7.423], [7.486, 3.487, 5.288], [6.945, 0.539, 6.362], [3.666, 10.132, 10.635], [4.793, 2.626, 4.806], [4.43, 10.53, 5.114], [4.665, 9.105, 8.389], [5.377, 4.753, 2.002], [9.403, 8.83, 6.369], [5.127, 7.541, 10.676], [10.593, 6.724, 3.42], [6.1, 1.923, 0.073], [10.367, 3.711, 7.433], [1.192, 2.258, 1.199], [1.362, 1.646, 8.189], [9.944, 7.572, 0.958], [1.848, 9.757, 7.696], [9.379, 0.799, 8.206], [0.933, 9.341, 4.969], [7.421, 9.087, 8.135], [2.423, 7.746, 0.555], [4.748, 7.479, 2.724], [7.686, 2.94, 2.318], [9.997, 0.729, 5.404], [6.334, 9.545, 2.036], [4.236, 1.072, 7.726], [10.283, 3.474, 4.741], [5.917, 6.75, 7.936], [3.976, 1.875, 1.987], [10.156, 4.448, 1.701], [0.011, 6.491, 6.191], [5.015, 5.455, 4.689], [8.519, 5.979, 7.948], [2.225, 7.187, 3.45], [0.007, 8.435, 8.892], [9.429, 9.452, 3.557], [2.649, 6.929, 8.601], [2.242, 4.089, 8.985]], "W": [[0.006, 10.548, 4.007], [2.944, 2.596, 8.075], [6.117, 8.562, 9.331]]}}, "run_times": ["melt and quench on the learned potential PET-MAD-S 1.6 (with VASP's single points, to correct its pressure), 6 runs (98 to 102 atoms): 2,486 to 5,239 s each on 16 vCPUs (AMD EPYC, Intel Xeon).", "r²SCAN+rVV10 relaxation in VASP, 6 runs (98 to 102 atoms): 981 to 5,202 s each on 16 vCPUs (AMD EPYC, Intel Xeon).", "r²SCAN response to a field in VASP, 4 runs (100 to 102 atoms): 1,862 to 3,369 s each on 16 vCPUs (AMD EPYC, Intel Xeon).", "r²SCAN+rVV10 force constants in VASP, 4 runs (100 to 102 atoms): 1,329 to 1,929 s each on 16 vCPUs (AMD EPYC, Intel Xeon).", "r²SCAN+rVV10 elastic constants in VASP, 6 runs (98 to 102 atoms): 2,420 to 5,415 s each on 16 vCPUs (AMD EPYC, Intel Xeon).", "HSE06 levels in VASP, 4 runs (100 to 102 atoms): 356 to 481 s each on 16 vCPUs (AMD EPYC).", "r²SCAN optical spectrum in VASP, 4 runs (100 to 102 atoms): 1,469 to 2,412 s each on 16 vCPUs (AMD EPYC, Intel Xeon)."]}